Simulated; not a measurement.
{"formula": "CoPS", "space_group": "Pca2_1", "property": "band gap", "method": {"name": "HSE06, without phonons or spin–orbit coupling, but for the values that name the coupling", "program": "dft", "known_error": "In our tests on eight compounds of Cr, Fe, Co or Ni without moments, HSE06's gap was always wider than the measured one, by 0.5 to 2.3 eV, about as much as it lay above plain r²SCAN's."}, "notes": ["If this gap lies between the filled and the empty d levels of Co, HSE06 may overstate it, since in pyrite it sets such levels over 1 eV farther apart than GW does (Zhang and Jiang, 2021, Front. Chem. 9, 747972).", "HSE06's band edges were sought on its k-mesh, at points where the ground state's bands lie at or near their edges, and where its own levels pointed to a narrower gap. So a place that symmetry doesn't fix is usually taken from those bands, and is only rough.", "Coordinates of k are in the reciprocal axes of the conventional cell."], "structure": {"cell": {"a": 5.401, "b": 5.422, "c": 5.39}, "sites": [["Co", "4a", 0.0044, 0.2464, 0], ["P", "4a", 0.1152, 0.1307, 0.3835], ["S", "4a", 0.1143, 0.6373, 0.1119]], "relaxed_in": "r²SCAN", "starting_structure": "a calculated one from the Open Quantum Materials Database"}, "values": {"band_gap_eV": 2.12, "gap_type": "indirect", "valence_top_at": "near k = (0.38, 0.01, 0.39)", "conduction_bottom_at": "near k = (0, 0.12, 0.03)", "least_direct_gap_eV": 2.55, "least_direct_gap_at": "near k = (0.37, 0.33, 0.03)", "band_gap_with_spin_orbit_eV": 2.11}, "measured": ["Measured on CoPS (pyrite-type derivative, tetragonal): band gap 0.4 eV (298 K)."], "ground_state": {"method": "r²SCAN", "program": "dft", "energy_above_hull_meV_per_atom": 0, "band_gap_eV": 1.41, "magnetic_order": "none"}, "notes_on_the_results": {"notes": ["The gap with spin–orbit coupling is HSE06's, less the 0.01 eV that the coupling takes from the gap in r²SCAN on this structure."]}, "run_times": {"this_property": ["HSE06 single point with band energies (12 atoms, 5×5×5 k-mesh, bands at 16 k-points): 38 s on 16 vCPUs (AMD EPYC).", "r²SCAN+SOC single point with band energies (12 atoms, 54 k-points, with a search for the band edges over many further k-points): 29 s on 16 vCPUs (AMD EPYC).", "Together these used 18 vCPU-minutes.", "Of these, the runs added for a study of the band edges with spin–orbit coupling (methods run: r²SCAN+SOC) used 7.7 vCPU-minutes.", "A calculation may also rest on runs that weren't added for it."]}}